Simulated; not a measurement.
{"series": "on several surfaces: tBuOH replaces a surface OH with OtBu, releasing H₂O", "what_changes": "the surface", "about": "These values are gathered from the members' own records, and the series may have further members that aren't given here. A pair of members is compared in the methods that have both. The methods disagree on it if two put it in opposite orders, each by more than any stated margin, and it's otherwise too close to tell if one is within that margin. Signs are counted likewise. A percentage is null where the mean size is within the margin. Agreement between methods doesn't show that they're right.", "quantities": [{"quantity": "the barrier from the lowest earlier minimum on the surface to the saddle, in eV", "methods_and_checks": ["Plane-wave PAW DFT on slabs in the DFT code, with no zero-point terms. A learned potential proposed the structures, r²SCAN+rVV10 converged them, and any other method is a single point on those. This sort of step hasn't been checked against measurements. Where 17 of our saddles' energies from the gas were set against experiments, mostly for small molecules on silicon and metals, r²SCAN+rVV10 was off by 0.38 eV on average (70% of their mean size), and too low in 16. On the same structures the error was 0.30 eV (55%) in rev-vdW-DF2, 0.28 eV (51%) in RPBE. RPBE has no dispersion term, so can put a state that dispersion binds, as it does a large adsorbed molecule, far too high. The methods' agreement is therefore also counted without it."], "members": [{"member": "hydroxylated anatase TiO₂(001), with 4.7 terminal OH per nm²", "r²SCAN+rVV10": 0.33, "HSE06-D3(BJ)": 0.47, "rev-vdW-DF2": 0.46, "RPBE": 1.04, "ωB97M-V": 0.32}, {"member": "hydroxylated bixbyite In₂O₃(111), with 3.4 bridging OH per nm²", "note": "Its own record lists a doubt. It counts from the gas bound at another site.", "r²SCAN+rVV10": 0.3, "HSE06-D3(BJ)": 0.28, "rev-vdW-DF2": 0.34, "RPBE": 0.4, "ωB97M-V": 0.37}, {"member": "hydroxylated hexagonal La₂O₃(0001), with 10.0 OH per nm²", "note": "The path rises with no saddle."}, {"member": "hydroxylated rutile SnO₂(110), with 4.7 terminal OH and 4.7 bridging OH per nm²", "note": "No path was found."}, {"member": "hydroxylated wurtzite ZnO(0001), with 5.6 bridging OH per nm²", "note": "A path with no barrier was found."}, {"member": "hydroxylated β-Ga₂O₃(010), with 5.8 terminal OH and 5.8 bridging OH per nm²", "note": "Its own record lists a doubt. It counts from the gas bound at another site.", "r²SCAN+rVV10": 0.9, "HSE06-D3(BJ)": 0.83, "rev-vdW-DF2": 0.82, "RPBE": 0.71, "ωB97M-V": 0.94}], "agreement": {"margin": 0.03, "all methods but RPBE": {"on_each_member's_sign": {"agree": 3, "disagree": 0}, "on_each_pair's_order": {"agree": 2, "disagree": 1}}, "all methods": {"on_each_member's_sign": {"agree": 3, "disagree": 0}, "on_each_pair's_order": {"agree": 1, "disagree": 2}}, "HSE06-D3(BJ) against r²SCAN+rVV10": {"on_each_member's_sign": {"agree": 3, "disagree": 0}, "on_each_pair's_order": {"agree": 2, "disagree": 0, "too_close_to_tell": 1}, "mean_difference": 0.0167, "mean_absolute_difference_as_percent_of_the_mean_size": 15.0, "mean_absolute_difference_in_changes_between_members_as_percent_of_their_mean_size": 35.0}, "rev-vdW-DF2 against r²SCAN+rVV10": {"on_each_member's_sign": {"agree": 3, "disagree": 0}, "on_each_pair's_order": {"agree": 2, "disagree": 0, "too_close_to_tell": 1}, "mean_difference": 0.03, "mean_absolute_difference_as_percent_of_the_mean_size": 16.3, "mean_absolute_difference_in_changes_between_members_as_percent_of_their_mean_size": 35.0}, "ωB97M-V against r²SCAN+rVV10": {"on_each_member's_sign": {"agree": 3, "disagree": 0}, "on_each_pair's_order": {"agree": 2, "disagree": 0, "too_close_to_tell": 1}, "mean_difference": 0.0333, "mean_absolute_difference_as_percent_of_the_mean_size": 7.8, "mean_absolute_difference_in_changes_between_members_as_percent_of_their_mean_size": 13.3}, "RPBE against r²SCAN+rVV10": {"on_each_member's_sign": {"agree": 3, "disagree": 0}, "on_each_pair's_order": {"agree": 1, "disagree": 1, "too_close_to_tell": 1}, "mean_difference": 0.207, "mean_absolute_difference_as_percent_of_the_mean_size": 65.4, "mean_absolute_difference_in_changes_between_members_as_percent_of_their_mean_size": 150.0}}}, {"quantity": "the largest rise on the whole way from the reactants to the products, any desorption included, in eV", "methods_and_checks": ["Plane-wave PAW DFT on slabs in the DFT code, with no zero-point terms. A learned potential proposed the structures, r²SCAN+rVV10 converged them, and any other method is a single point on those. This sort of step hasn't been checked against measurements. Where 17 of our saddles' energies from the gas were set against experiments, mostly for small molecules on silicon and metals, r²SCAN+rVV10 was off by 0.38 eV on average (70% of their mean size), and too low in 16. On the same structures the error was 0.30 eV (55%) in rev-vdW-DF2, 0.28 eV (51%) in RPBE. RPBE has no dispersion term, so can put a state that dispersion binds, as it does a large adsorbed molecule, far too high. The methods' agreement is therefore also counted without it."], "members": [{"member": "hydroxylated anatase TiO₂(001), with 4.7 terminal OH per nm²", "r²SCAN+rVV10": 0.56, "HSE06-D3(BJ)": 0.51, "rev-vdW-DF2": 0.52, "RPBE": 1.04, "ωB97M-V": 0.45}, {"member": "hydroxylated bixbyite In₂O₃(111), with 3.4 bridging OH per nm²", "note": "Its own record lists a doubt. It counts from the gas bound at another site.", "r²SCAN+rVV10": 1.02, "HSE06-D3(BJ)": 0.94, "rev-vdW-DF2": 0.85, "RPBE": 0.47, "ωB97M-V": 0.95}, {"member": "hydroxylated hexagonal La₂O₃(0001), with 10.0 OH per nm²", "note": "No saddle was found. Its own record lists a doubt. It counts from the gas bound at another site.", "r²SCAN+rVV10": 1.19, "HSE06-D3(BJ)": 1.11, "rev-vdW-DF2": 1.12, "RPBE": 0.89, "ωB97M-V": 1.07}, {"member": "hydroxylated rutile SnO₂(110), with 4.7 terminal OH and 4.7 bridging OH per nm²", "note": "No path was found."}, {"member": "hydroxylated wurtzite ZnO(0001), with 5.6 bridging OH per nm²", "note": "A path with no barrier was found. The rise from the adsorbed complex is unknown."}, {"member": "hydroxylated β-Ga₂O₃(010), with 5.8 terminal OH and 5.8 bridging OH per nm²", "note": "Its own record lists a doubt. It counts from the gas bound at another site.", "r²SCAN+rVV10": 1.01, "HSE06-D3(BJ)": 0.86, "rev-vdW-DF2": 0.82, "RPBE": 0.99, "ωB97M-V": 0.94}], "agreement": {"margin": 0.03, "all methods but RPBE": {"on_each_member's_sign": {"agree": 4, "disagree": 0}, "on_each_pair's_order": {"agree": 5, "disagree": 0, "too_close_to_tell": 1}}, "all methods": {"on_each_member's_sign": {"agree": 4, "disagree": 0}, "on_each_pair's_order": {"agree": 1, "disagree": 5}}, "HSE06-D3(BJ) against r²SCAN+rVV10": {"on_each_member's_sign": {"agree": 4, "disagree": 0}, "on_each_pair's_order": {"agree": 5, "disagree": 0, "too_close_to_tell": 1}, "mean_difference": -0.09, "mean_absolute_difference_as_percent_of_the_mean_size": 9.5, "mean_absolute_difference_in_changes_between_members_as_percent_of_their_mean_size": 15.8}, "rev-vdW-DF2 against r²SCAN+rVV10": {"on_each_member's_sign": {"agree": 4, "disagree": 0}, "on_each_pair's_order": {"agree": 5, "disagree": 0, "too_close_to_tell": 1}, "mean_difference": -0.117, "mean_absolute_difference_as_percent_of_the_mean_size": 12.4, "mean_absolute_difference_in_changes_between_members_as_percent_of_their_mean_size": 28.9}, "ωB97M-V against r²SCAN+rVV10": {"on_each_member's_sign": {"agree": 4, "disagree": 0}, "on_each_pair's_order": {"agree": 5, "disagree": 0, "too_close_to_tell": 1}, "mean_difference": -0.0925, "mean_absolute_difference_as_percent_of_the_mean_size": 9.8, "mean_absolute_difference_in_changes_between_members_as_percent_of_their_mean_size": 10.0}, "RPBE against r²SCAN+rVV10": {"on_each_member's_sign": {"agree": 4, "disagree": 0}, "on_each_pair's_order": {"agree": 1, "disagree": 4, "too_close_to_tell": 1}, "mean_difference": -0.0975, "mean_absolute_difference_as_percent_of_the_mean_size": 35.7, "mean_absolute_difference_in_changes_between_members_as_percent_of_their_mean_size": 177.4}}}, {"quantity": "the saddle's energy from the gas, in eV", "methods_and_checks": ["Plane-wave PAW DFT on slabs in the DFT code, with no zero-point terms. A learned potential proposed the structures, r²SCAN+rVV10 converged them, and any other method is a single point on those. This sort of step hasn't been checked against measurements. Where 17 of our saddles' energies from the gas were set against experiments, mostly for small molecules on silicon and metals, r²SCAN+rVV10 was off by 0.38 eV on average (70% of their mean size), and too low in 16. On the same structures the error was 0.30 eV (55%) in rev-vdW-DF2, 0.28 eV (51%) in RPBE. RPBE has no dispersion term, so can put a state that dispersion binds, as it does a large adsorbed molecule, far too high. The methods' agreement is therefore also counted without it."], "members": [{"member": "hydroxylated anatase TiO₂(001), with 4.7 terminal OH per nm²", "r²SCAN+rVV10": -0.61, "HSE06-D3(BJ)": -0.45, "rev-vdW-DF2": -0.42, "RPBE": 0.76, "ωB97M-V": -0.51}, {"member": "hydroxylated bixbyite In₂O₃(111), with 3.4 bridging OH per nm²", "note": "Its own record lists a doubt.", "r²SCAN+rVV10": -1.05, "HSE06-D3(BJ)": -1.06, "rev-vdW-DF2": -0.79, "RPBE": 0.22, "ωB97M-V": -0.96}, {"member": "hydroxylated hexagonal La₂O₃(0001), with 10.0 OH per nm²", "note": "The path rises with no saddle."}, {"member": "hydroxylated rutile SnO₂(110), with 4.7 terminal OH and 4.7 bridging OH per nm²", "note": "No path was found."}, {"member": "hydroxylated wurtzite ZnO(0001), with 5.6 bridging OH per nm²", "note": "A path with no barrier was found."}, {"member": "hydroxylated β-Ga₂O₃(010), with 5.8 terminal OH and 5.8 bridging OH per nm²", "note": "Its own record lists a doubt.", "r²SCAN+rVV10": -0.21, "HSE06-D3(BJ)": -0.12, "rev-vdW-DF2": -0.06, "RPBE": 0.99, "ωB97M-V": -0.13}], "agreement": {"margin": 0.03, "all methods but RPBE": {"on_each_member's_sign": {"agree": 3, "disagree": 0}, "on_each_pair's_order": {"agree": 3, "disagree": 0}}, "all methods": {"on_each_member's_sign": {"agree": 0, "disagree": 3}, "on_each_pair's_order": {"agree": 3, "disagree": 0}}, "HSE06-D3(BJ) against r²SCAN+rVV10": {"on_each_member's_sign": {"agree": 3, "disagree": 0}, "on_each_pair's_order": {"agree": 3, "disagree": 0}, "mean_difference": 0.08, "mean_absolute_difference_as_percent_of_the_mean_size": 13.9, "mean_absolute_difference_in_changes_between_members_as_percent_of_their_mean_size": 20.2}, "rev-vdW-DF2 against r²SCAN+rVV10": {"on_each_member's_sign": {"agree": 3, "disagree": 0}, "on_each_pair's_order": {"agree": 3, "disagree": 0}, "mean_difference": 0.2, "mean_absolute_difference_as_percent_of_the_mean_size": 32.1, "mean_absolute_difference_in_changes_between_members_as_percent_of_their_mean_size": 13.1}, "ωB97M-V against r²SCAN+rVV10": {"on_each_member's_sign": {"agree": 3, "disagree": 0}, "on_each_pair's_order": {"agree": 3, "disagree": 0}, "mean_difference": 0.09, "mean_absolute_difference_as_percent_of_the_mean_size": 14.4, "mean_absolute_difference_in_changes_between_members_as_percent_of_their_mean_size": 2.4}, "RPBE against r²SCAN+rVV10": {"on_each_member's_sign": {"agree": 0, "disagree": 3}, "on_each_pair's_order": {"agree": 3, "disagree": 0}, "mean_difference": 1.28, "mean_absolute_difference_as_percent_of_the_mean_size": 205.3, "mean_absolute_difference_in_changes_between_members_as_percent_of_their_mean_size": 20.2}}}, {"quantity": "the adsorption energy, in eV", "methods_and_checks": ["Plane-wave PAW DFT on slabs in the DFT code, with no zero-point terms. A learned potential proposed the structures, r²SCAN+rVV10 converged them, and any other method is a single point on those. This sort of step hasn't been checked against measurements. Where 17 of our saddles' energies from the gas were set against experiments, mostly for small molecules on silicon and metals, r²SCAN+rVV10 was off by 0.38 eV on average (70% of their mean size), and too low in 16. On the same structures the error was 0.30 eV (55%) in rev-vdW-DF2, 0.28 eV (51%) in RPBE. RPBE has no dispersion term, so can put a state that dispersion binds, as it does a large adsorbed molecule, far too high. The methods' agreement is therefore also counted without it."], "members": [{"member": "hydroxylated anatase TiO₂(001), with 4.7 terminal OH per nm²", "r²SCAN+rVV10": -0.94, "HSE06-D3(BJ)": -0.93, "rev-vdW-DF2": -0.88, "RPBE": -0.28, "ωB97M-V": -0.83}, {"member": "hydroxylated bixbyite In₂O₃(111), with 3.4 bridging OH per nm²", "note": "Its own record lists a doubt.", "r²SCAN+rVV10": -1.36, "HSE06-D3(BJ)": -1.34, "rev-vdW-DF2": -1.14, "RPBE": -0.18, "ωB97M-V": -1.33}, {"member": "hydroxylated hexagonal La₂O₃(0001), with 10.0 OH per nm²", "note": "Its own record lists a doubt.", "r²SCAN+rVV10": -1.18, "HSE06-D3(BJ)": -1.23, "rev-vdW-DF2": -1.04, "RPBE": -0.17, "ωB97M-V": -1.12}, {"member": "hydroxylated wurtzite ZnO(0001), with 5.6 bridging OH per nm²", "note": "Its own record lists a doubt. In its adsorbed state a bond of the surface's own has already changed.", "r²SCAN+rVV10": -1.32, "HSE06-D3(BJ)": -1.31, "rev-vdW-DF2": -1.11, "RPBE": -0.07, "ωB97M-V": -1.21}, {"member": "hydroxylated β-Ga₂O₃(010), with 5.8 terminal OH and 5.8 bridging OH per nm²", "note": "Its own record lists a doubt.", "r²SCAN+rVV10": -1.11, "HSE06-D3(BJ)": -0.95, "rev-vdW-DF2": -0.88, "RPBE": 0.27, "ωB97M-V": -1.07}], "agreement": {"margin": 0.03, "all methods but RPBE": {"on_each_member's_sign": {"agree": 5, "disagree": 0}, "on_each_pair's_order": {"agree": 8, "disagree": 0, "too_close_to_tell": 2}}, "all methods": {"on_each_member's_sign": {"agree": 4, "disagree": 1}, "on_each_pair's_order": {"agree": 3, "disagree": 5, "too_close_to_tell": 2}}, "HSE06-D3(BJ) against r²SCAN+rVV10": {"on_each_member's_sign": {"agree": 5, "disagree": 0}, "on_each_pair's_order": {"agree": 8, "disagree": 0, "too_close_to_tell": 2}, "mean_difference": 0.03, "mean_absolute_difference_as_percent_of_the_mean_size": 4.2, "mean_absolute_difference_in_changes_between_members_as_percent_of_their_mean_size": 41.0}, "rev-vdW-DF2 against r²SCAN+rVV10": {"on_each_member's_sign": {"agree": 5, "disagree": 0}, "on_each_pair's_order": {"agree": 8, "disagree": 0, "too_close_to_tell": 2}, "mean_difference": 0.172, "mean_absolute_difference_as_percent_of_the_mean_size": 14.6, "mean_absolute_difference_in_changes_between_members_as_percent_of_their_mean_size": 40.0}, "ωB97M-V against r²SCAN+rVV10": {"on_each_member's_sign": {"agree": 5, "disagree": 0}, "on_each_pair's_order": {"agree": 10, "disagree": 0}, "mean_difference": 0.07, "mean_absolute_difference_as_percent_of_the_mean_size": 5.9, "mean_absolute_difference_in_changes_between_members_as_percent_of_their_mean_size": 21.9}, "RPBE against r²SCAN+rVV10": {"on_each_member's_sign": {"agree": 4, "disagree": 1}, "on_each_pair's_order": {"agree": 4, "disagree": 5, "too_close_to_tell": 1}, "mean_difference": 1.1, "mean_absolute_difference_as_percent_of_the_mean_size": 92.7, "mean_absolute_difference_in_changes_between_members_as_percent_of_their_mean_size": 160.0}}}, {"quantity": "the reaction energy, in eV", "methods_and_checks": ["Plane-wave PAW DFT on slabs in the DFT code, with no zero-point terms. A learned potential proposed the structures, r²SCAN+rVV10 converged them, and any other method is a single point on those. This sort of step hasn't been checked against measurements. Where 17 of our saddles' energies from the gas were set against experiments, mostly for small molecules on silicon and metals, r²SCAN+rVV10 was off by 0.38 eV on average (70% of their mean size), and too low in 16. On the same structures the error was 0.30 eV (55%) in rev-vdW-DF2, 0.28 eV (51%) in RPBE. RPBE has no dispersion term, so can put a state that dispersion binds, as it does a large adsorbed molecule, far too high. The methods' agreement is therefore also counted without it."], "members": [{"member": "hydroxylated anatase TiO₂(001), with 4.7 terminal OH per nm²", "r²SCAN+rVV10": -0.39, "HSE06-D3(BJ)": -0.42, "rev-vdW-DF2": -0.36, "RPBE": 0.15, "ωB97M-V": -0.38}, {"member": "hydroxylated bixbyite In₂O₃(111), with 3.4 bridging OH per nm²", "note": "Its own record lists a doubt.", "r²SCAN+rVV10": -0.34, "HSE06-D3(BJ)": -0.4, "rev-vdW-DF2": -0.28, "RPBE": 0.29, "ωB97M-V": -0.37}, {"member": "hydroxylated hexagonal La₂O₃(0001), with 10.0 OH per nm²", "note": "Its own record lists a doubt.", "r²SCAN+rVV10": 0.0, "HSE06-D3(BJ)": -0.12, "rev-vdW-DF2": 0.08, "RPBE": 0.71, "ωB97M-V": -0.05}, {"member": "hydroxylated rutile SnO₂(110), with 4.7 terminal OH and 4.7 bridging OH per nm²", "note": "Its own record lists a doubt.", "r²SCAN+rVV10": 0.09, "HSE06-D3(BJ)": 0.04, "rev-vdW-DF2": 0.11, "RPBE": 0.79, "ωB97M-V": 0.05}, {"member": "hydroxylated wurtzite ZnO(0001), with 5.6 bridging OH per nm²", "note": "Its own record lists a doubt.", "r²SCAN+rVV10": -0.18, "HSE06-D3(BJ)": -0.23, "rev-vdW-DF2": -0.1, "RPBE": 0.5, "ωB97M-V": -0.2}, {"member": "hydroxylated β-Ga₂O₃(010), with 5.8 terminal OH and 5.8 bridging OH per nm²", "note": "Its own record lists a doubt.", "r²SCAN+rVV10": -0.18, "HSE06-D3(BJ)": -0.18, "rev-vdW-DF2": -0.15, "RPBE": 0.46, "ωB97M-V": -0.21}], "agreement": {"margin": 0.03, "all methods but RPBE": {"on_each_member's_sign": {"agree": 5, "disagree": 1}, "on_each_pair's_order": {"agree": 12, "disagree": 1, "too_close_to_tell": 2}}, "all methods": {"on_each_member's_sign": {"agree": 1, "disagree": 5}, "on_each_pair's_order": {"agree": 12, "disagree": 1, "too_close_to_tell": 2}}, "HSE06-D3(BJ) against r²SCAN+rVV10": {"on_each_member's_sign": {"agree": 5, "disagree": 0, "too_close_to_tell": 1}, "on_each_pair's_order": {"agree": 13, "disagree": 0, "too_close_to_tell": 2}, "mean_difference": -0.0517, "mean_absolute_difference_as_percent_of_the_mean_size": 26.3, "mean_absolute_difference_in_changes_between_members_as_percent_of_their_mean_size": 20.2}, "rev-vdW-DF2 against r²SCAN+rVV10": {"on_each_member's_sign": {"agree": 5, "disagree": 0, "too_close_to_tell": 1}, "on_each_pair's_order": {"agree": 13, "disagree": 0, "too_close_to_tell": 2}, "mean_difference": 0.05, "mean_absolute_difference_as_percent_of_the_mean_size": 25.4, "mean_absolute_difference_in_changes_between_members_as_percent_of_their_mean_size": 14.0}, "ωB97M-V against r²SCAN+rVV10": {"on_each_member's_sign": {"agree": 5, "disagree": 0, "too_close_to_tell": 1}, "on_each_pair's_order": {"agree": 13, "disagree": 0, "too_close_to_tell": 2}, "mean_difference": -0.0267, "mean_absolute_difference_as_percent_of_the_mean_size": 15.3, "mean_absolute_difference_in_changes_between_members_as_percent_of_their_mean_size": 10.5}, "RPBE against r²SCAN+rVV10": {"on_each_member's_sign": {"agree": 1, "disagree": 4, "too_close_to_tell": 1}, "on_each_pair's_order": {"agree": 14, "disagree": 0, "too_close_to_tell": 1}, "mean_difference": 0.65, "mean_absolute_difference_as_percent_of_the_mean_size": 330.5, "mean_absolute_difference_in_changes_between_members_as_percent_of_their_mean_size": 32.2}}}]}